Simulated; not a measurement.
{"formula": "YPd4As2", "space_group": "P4_2/mnm", "property": "plasma frequency and Fermi velocity", "method": {"name": "r²SCAN", "program": "The DFT code and BoltzTraP2 26.3.1", "known_error": "In our tests on 28 metals, its plasma frequencies missed the measured ones by 13% in the median and were mostly too high, most of all in the magnets Fe and FeSn, at 1.7 and 2.6 times the measured."}, "notes": ["BoltzTraP2 interpolated the bands from 567 irreducible k-points. The sums over the Fermi surface are at 300 K, without spin–orbit coupling. The plasma frequency is Drude's, unscreened. All electrons are taken to have one mean free path λ, which isn't calculated. Correlations that make electrons heavier are left out."], "structure": {"cell": {"a": 7.696, "c": 4.043}, "sites": [["Y", "2a", 0, 0, 0], ["Pd", "8i", 0.1629, 0.5861, 0], ["As", "4f", 0.2785, 0.2785, 0]], "relaxed_in": "r²SCAN", "starting_structure": "a calculated one, made by putting other elements into a structure from the Materials Project or the Crystallography Open Database and relaxing it with the learned potential PET-OMat"}, "values": {"plasma_frequency_eV": 3.7, "rms_fermi_velocity_1e5_m_per_s": 4.42, "resistivity_times_mean_free_path_1e-16_ohm_m2": 17.6, "lowest_plasma_frequency_eV": 3.02, "highest_plasma_frequency_eV": 4.79, "resistivity_times_mean_free_path_along_best_axis_1e-16_ohm_m2": 11.0, "resistivity_times_mean_free_path_along_worst_axis_1e-16_ohm_m2": 25.0}, "ground_state": {"method": "r²SCAN", "program": "dft", "energy_above_hull_meV_per_atom": 9, "magnetic_order": "none"}, "notes_on_the_results": {"notes": ["The plasma frequency is 3.02 eV in the ab plane and 4.79 along c, with a root mean square of 3.70. On their own k-mesh, these sums have 0.46 states per eV and atom at the Fermi level.", "The resistivity times λ is 25.0 × 10⁻¹⁶ Ω m² in the ab plane and 11.0 along c, with a harmonic mean of 17.6."]}, "run_times": {"this_property": ["r²SCAN single point with band energies (14 atoms, 180 k-points, bands at 42 k-points): 26 s on 4 vCPUs (AMD EPYC).", "r²SCAN single point with band energies, 6 runs (14 atoms, 180 k-points): from 12 s (bands at 96 k-points) to 29 s (bands at 567 k-points) on 16 vCPUs (AMD EPYC), summing to 2.0 min.", "BoltzTraP2, band interpolation and Boltzmann transport, 4 runs (14 atoms, 8 bands): from 3 s (42 irreducible k-points) to 6 s (567 irreducible k-points) on 4 vCPUs (Intel Xeon), summing to 17 s.", "Together these used 35 vCPU-minutes."]}}